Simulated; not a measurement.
{"formula": "Ti2CoIr2AuAl2", "space_group": "P-4m2", "property": "magnetic ground state among collinear orders", "method": {"name": "r²SCAN", "program": "dft", "known_error": "On metals of V to Ni other than oxides and halides in our tests, it told rightly whether a magnet has a net moment or is an antiferromagnet in 82 of 96, made strong magnets' net moments 14% too large on average, and gave moments to 13 of 22 that have no magnetic order. Its competing phases and elements may have used any of our builds. Put on one zero, their energies agreed within 0.13 meV per atom in nine of ten, but about one magnetic run in fifty ended in another state."}, "notes": ["The moments are spins alone, and a site's is that within a sphere whose radius is about 0.4 of its atom's shortest bond.", "A label such as Ir1 counts that element's sites, in the structure's order.", "The values with spin–orbit coupling rest on a further run, with no atom moved and the spins started along c. All the others leave it out.", "The polarisation is averaged over about 0.1 eV.", "Moments that are too large can reverse the polarisation's sign, as they do in iron.", "r²SCAN puts the magnetic metals Cr, Fe and Co too low in energy beside many of their compounds, so one that has been made can seem unstable, most of all where that element is among its competing phases.", "In our tests r²SCAN made most magnetic metals' net moments too large, a few by over half. A weak moment can be several times too large, and even a large one may not be real."], "caution": "Some of these results are doubtful; see the notes after them.", "structure": {"cell": {"a": 4.281, "c": 6.304}, "sites": [["Ti", "2g", 0, 0.5, 0.2354], ["Co", "1a", 0, 0, 0], ["Ir", "1b", 0.5, 0.5, 0], ["Ir", "1d", 0, 0, 0.5], ["Au", "1c", 0.5, 0.5, 0.5], ["Al", "2g", 0, 0.5, 0.7607]], "relaxed_in": "r²SCAN", "starting_structure": "a calculated one from the Open Quantum Materials Database"}, "values": {"magnetic_order": "ferromagnetic", "kind_of_order_is_decided_in_this_method": false, "net_moment_μB_per_formula_unit": 1.96, "magnetisation_T": 0.2, "site_moments_μB": {"Ti": 0.05, "Co": 1.64, "Ir1": 0.13, "Ir2": 0.14}, "spin_polarisation_at_fermi_level_percent": 38, "with_spin_orbit": {"sizes_of_spin_moments_μB": {"Co": 1.63}, "net_spin_moment_μB_per_formula_unit": 1.85}, "without_it_on_the_same_k_points": {"sizes_of_spin_moments_μB": {"Co": 1.63}, "net_spin_moment_μB_per_formula_unit": 1.85}, "list_of_orders": [{"order": "parallel spins", "energy_meV_per_magnetic_atom": 0}, {"order": "spins opposed in all of the Co–Co pairs at 4.28 Å and none at 6.30 Å", "energy_meV_per_magnetic_atom": 1.7}, {"order": "spins opposed in none of the Co–Co pairs at 4.28 Å and all at 6.30 Å", "energy_meV_per_magnetic_atom": 12.6}, {"order": "spins opposed in all of the Co–Co pairs at 4.28 Å and half at 6.30 Å", "energy_meV_per_magnetic_atom": 12.6}]}, "ground_state": {"method": "r²SCAN", "program": "dft", "energy_above_hull_meV_per_atom": 89}, "notes_on_the_results": {"notes": ["By their coarse meshes of k-points, the list's energies can be several meV off.", "The magnetic order is undecided, since the lowest states are too close to rank with confidence. One of them has opposed spins and no net moment, and the values are for another.", "This is the lowest state found from eight collinear starts. The list's distances and energies, per Co, are from rougher runs with fewer k-points, on the structure relaxed from parallel spins. With the two compared states relaxed and with the full k-points, the best other state lies 0.9 meV per Co higher. The list leaves out further states, from +21 up."]}}